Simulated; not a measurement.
{"formula": "Fr2NaInBi2", "space_group": "Ibam", "property": "relaxed structure and formation energy", "method": {"name": "r²SCAN+rVV10", "program": "dft", "known_error": "On compounds with a large volume per atom in our tests, it missed measured formation enthalpies by 0.06 eV per atom and volumes by 1.7% on average."}, "notes": ["A learned potential took the relaxation's first steps, and DFT finished it. No distortion of lower symmetry was looked for, except any that an order of spins or orbitals brings, so the crystal may be unstable against one.", "The hull is built from a list of measured and predicted phases of these elements, in the same method. Most of those were relaxed by a learned potential and then loosely by DFT, which in a few left the potential's cell as it was.", "Our list of phases has no other structure of this formula, so none was compared.", "Nearly all the compounds of Fr from which the hull is built are copies of like elements' compounds, so a missing competing phase is likelier than usual.", "Francium has no stable isotope, so this crystal is radioactive.", "Without spin–orbit coupling, the gap in r²SCAN+rVV10 of a compound of Pb, Bi or Po can be far wider than the real one, as it is in PbTe and Bi₂Te₃.", "With spin–orbit coupling a gap in r²SCAN+rVV10 is usually too narrow, so it needn't be nearer the real one than the gap without."], "caution": "Some of these results are doubtful; see the notes after them.", "values": {"formation_energy_eV_per_atom": -0.532, "energy_above_hull_meV_per_atom": 0, "band_gap_eV": 0.35, "gap_is_direct": false, "least_direct_gap_eV": 0.46, "density_g_per_cm3": 6.66, "volume_Å3_per_atom": 41.61, "magnetic_order": "none", "formation_energy_with_spin_orbit_eV_per_atom": -0.534, "band_gap_with_spin_orbit_eV": 0.0, "states_at_fermi_level_with_spin_orbit_per_eV_per_atom": 0.009, "dimensions_of_bonding": 3, "is_polar": false, "nearest_neighbours_Å": {"In–Bi": 3.0, "Na–Bi": 3.27, "Fr–Bi": 3.91}, "neighbours": {"Fr": "5 Bi at 3.91 to 4.15 Å, 2 Na at 3.99 Å, 2 In at 4.10 Å and 4 Fr (2 at 4.66 and 2 at 4.67 Å) [1 more Bi at 4.73 Å]", "Na": "4 Bi at 3.27 Å, 2 Na at 3.74 Å, 2 In at 3.77 Å and 4 Fr at 3.99 Å", "In": "4 Bi at 3.00 Å, 2 In at 3.74 Å, 2 Na at 3.77 Å and 4 Fr at 4.10 Å", "Bi": "2 In at 3.00 Å, 2 Na at 3.27 Å and 5 Fr at 3.91 to 4.15 Å [1 more Fr at 4.73 Å]"}, "lowest_mixture_of_other_formulas": [{"formula": "Fr7In4Bi6", "space_group": "P-1", "share_of_atoms": 0.687, "formation_energy_eV_per_atom": -0.482, "structure_is_by_analogy": true}, {"formula": "Na3Bi", "space_group": "P6_3/mmc", "share_of_atoms": 0.222, "formation_energy_eV_per_atom": -0.495, "structure_is_from": "the Materials Project"}, {"formula": "Fr6InBi3", "space_group": "P2_1/m", "share_of_atoms": 0.051, "formation_energy_eV_per_atom": -0.516, "structure_is_by_analogy": true}, {"formula": "FrBi", "space_group": "P2_1/c", "share_of_atoms": 0.04, "formation_energy_eV_per_atom": -0.482, "structure_is_by_analogy": true}], "energy_above_that_mixture_meV_per_atom": -46}, "structure": {"cell": {"a": 7.53, "b": 17.727, "c": 7.481}, "sites": [["Fr", "8j", 0.2342, 0.1721, 0], ["Na", "4a", 0, 0, 0.25], ["In", "4b", 0.5, 0, 0.25], ["Bi", "8j", 0.22, 0.4063, 0]], "relaxed_in": "r²SCAN+rVV10", "before_relaxation": {"source": "a guess, made by putting other elements into another crystal's structure, with its cell estimated from like compounds, by learned potentials and a fit to DFT's volumes", "space_group": "Ibam", "cell": {"a": 7.636, "b": 17.753, "c": 7.635}, "sites": [["Fr", "8j", 0.2401, 0.1692, 0], ["Na", "4a", 0, 0, 0.25], ["In", "4b", 0.5, 0, 0.25], ["Bi", "8j", 0.2207, 0.4051, 0]]}}, "notes_on_the_results": {"notes": ["The values with spin–orbit coupling rest on a further run, with no atom moved. All the others leave it out. The states at the Fermi level that it has with the coupling are averaged over about 0.1 eV, and the mesh of k-points doesn't resolve so few.", "With a gap as narrow as this crystal's, r²SCAN+rVV10 can put the wrong valley lowest, as it does in Ge.", "The formation energy is relative to bcc Fr (a calculated form, as the solid has never been made), bcc Na, fcc In and rhombohedral Bi.", "The relaxed crystal is itself among the listed phases, one built by analogy with a form of Cs₂NaInBi₂.", "No moments survive from a start with parallel spins.", "The band gap is indirect, from the zone-boundary point k = (0, 1, 0) to Γ. The least direct gap lies at Γ. Here k is in the reciprocal axes of the conventional cell.", "With spin–orbit coupling it has no gap, as the valence and conduction bands overlap by at least 0.12 eV."]}, "run_times": {"relaxation_and_ground_state": ["The learned potential PET-MAD, first guess at the structure, which DFT may not use (12 atoms): 5 s on 4 vCPUs (AMD EPYC).", "r²SCAN+rVV10 single point, 4 runs (12 atoms): from 18 s (32 k-points, light settings) to 94 s (3×3×3 k-mesh, spin-polarised) on 4 vCPUs (Intel Xeon), summing to 3.2 min.", "r²SCAN+rVV10 relaxation, 2 runs (12 atoms): 40 s (75 k-points, 2 steps) and 92 s (36 k-points, 9 steps) on 16 vCPUs (Intel Xeon).", "r²SCAN+rVV10 single point with band energies, 2 runs (12 atoms, 48 k-points): 18 s (bands at 16 k-points) and 57 s (bands at 77 k-points) on 16 vCPUs.", "r²SCAN+rVV10+SOC single point with band energies (12 atoms, 32 k-points, bands at 11 k-points): 95 s on 16 vCPUs (Intel Xeon).", "r²SCAN+rVV10+SOC single point with density of states (12 atoms, 48 k-points, 384-point k-mesh for the density of states): 6.4 min on 16 vCPUs (Intel Xeon).", "Together these used 3.3 vCPU-hours."]}}